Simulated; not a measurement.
{"reaction": "TiCp(OH)3 → TiCp(OH)2 + OH", "what": "Loss of OH from (cyclopentadienyl)trihydroxotitanium as a radical, in the gas", "ligands": {"Cp": "cyclopentadienyl", "OH": "hydroxo"}, "about": "Each species is calculated as one uncharged molecule in vacuum, in its lowest form found, whatever its form in a real solid, liquid or vapour. Molecules are chosen to fill series, and some have never been made.", "series": ["Loss of OH from MCp(OH)3 as a radical, in the gas", "Loss of X from TiCpX3 as a radical, in the gas", "Loss of OH from Ti(OH)3Z as a radical, in the gas", "Loss of OH from Ti(OH)ₙCp₄₋ₙ as a radical, in the gas"], "method": {"program": "The DFT code, in Gaussian basis sets, with all electrons and scalar relativity (X2C).", "structures": "Shapes, conformers and spins were searched with the learned potential OrbMol-v2. The lowest few of each spin were then relaxed in PBE0-D3(BJ), which also gave the harmonic vibrations. That used x2c-TZVPPall on C and H, and the energies' basis on other atoms.", "energies": "Single points on those structures, each with a search for lower electronic states, in x2c-TZVPPall (quadruple zeta from K on) with added diffuse functions, and with no counterpoise correction. Open shells are unrestricted, and so is a singlet where that lowers it. Each species has the spin that is lowest in ωB97M-V, which is the main method. ωB97M(2) is a double hybrid. Its second-order term can fail badly for a partly filled d shell, above all in the first row.", "CCSD(T)": "On restricted Hartree–Fock orbitals, in x2c-TZVPPall, plus MP2's change on going to x2c-QZVPPall with added diffuse functions. Hf to Hg instead have cc-pwCVTZ-PP and cc-pwCVQZ-PP, with core potentials. The valence is correlated, with any shells just under it, and the rest is frozen. It isn't extrapolated to a complete basis.", "thermal_terms": "An ideal gas at 1 bar, of rigid rotors with PBE0-D3(BJ)'s unscaled harmonic vibrations. The entropy of modes under about 100 cm⁻¹ is damped by Grimme's formula. Only one conformer counts, so entropies and free energies of floppy molecules are rough. All the methods share these terms, and the spin–orbit shift.", "charges_and_bond_orders": "Intrinsic charges and spin populations come from the DFT code's own form of intrinsic atomic orbitals, and bond orders are Wiberg–Mayer indices in similar orbitals.", "spin_orbit_coupling": "Only degenerate radicals' first-order lowering is counted, from their PBE0 orbitals, or for a free atom from the DFT code's built-in PBE atom."}, "check_against_measurements": "This reaction counts as unchecked, as the check had too few cases like it. On 30 measured transition metals' bond enthalpies (nearly all to F, Cl or methyl, and none of them to Zr or Hf), ωB97M-V is off by a mean of 18 kJ/mol (4.8%), and passes the marks that were set beforehand.", "check_of_the_search": "Of 139 random reactions that were searched again, with 2.5 times the effort and other random starts, 0 of 263 species and 2 of 32 saddles came out over 4 kJ/mol lower. The largest fall in a barrier was 41 kJ/mol (13%). The reaction enthalpies moved by a mean of 0.1 kJ/mol (0.04%). That leaves out 1 whose repeat hadn't ended.", "products_less_reactants": {"enthalpy_at_298_K_kJ_per_mol": {"ωB97M-V": 373.6, "PBE0-D3(BJ)": 376.0, "r²SCAN-D4": 406.3, "ωB97M(2)": 395.0, "CCSD(T)": 396.9}, "agreement": "The 5 values agree on its sign. They span 33 kJ/mol, or 9% of ωB97M-V's.", "its_parts_kJ_per_mol": {"ωB97M-V electronic energy": 383.8, "spin–orbit shift": -0.8, "PBE0-D3(BJ) zero-point energy": -13.9, "heating to 298 K": 4.5}, "PBE0-D3(BJ)_entropy_at_298_K_J_per_mol_K": 156, "ωB97M-V_Gibbs_energy_at_1_bar_kJ_per_mol": {"298 K": 327, "500 K": 296, "700 K": 265}, "D3(BJ)_dispersion's_part_of_PBE0's_value_kJ_per_mol": 7.2}, "the_broken_bond_in_PBE0-D3(BJ)": {"ligand": "OH", "distances_Å": {"Ti–O": 1.84}, "bond_order": 0.93, "relaxed_force_constant_N_per_m": 315, "ligand's_intrinsic_charge_e": -0.42, "ligand's_Bader_charge_e": -0.61, "electronic_energy_to_part_the_unrelaxed_fragments_kJ_per_mol": 436, "their_relaxation_afterwards_kJ_per_mol": {"the rest": -49, "the ligand": 0}}, "ceilings_on_the_rate": {"method": "A rough ceiling, as no path was searched: the equilibrium constant, times the rate at which the two products would rejoin if every collision of hard spheres 5 Å across did so, and at most kT/h. A barrier to rejoining, a change of spin or the need to line up makes the real rate lower, perhaps by powers of ten. It's the forward rate alone, in the high-pressure limit, so a small molecule at a reactor's pressure can be far slower, and a surface far faster. The rates aren't checked against measurements, and an error of 10 kJ/mol changes one 8-fold at 300 °C. The methods share their entropies, whose error can be tenfold too, and isn't in the spread.", "200 °C": {"log10_of_the_rate_per_s": {"ωB97M-V": -23.1, "PBE0-D3(BJ)": -23.4, "r²SCAN-D4": -26.7, "ωB97M(2)": -25.5, "CCSD(T)": -25.7}, "spread_across_methods_in_powers_of_ten": 3.6, "in_ωB97M-V": {"set_by": "the products' parting", "ΔH_kJ_per_mol": 373, "log10_of_the_prefactor_of_exp(−ΔH/RT)_per_s": 18.1}}, "300 °C": {"log10_of_the_rate_per_s": {"ωB97M-V": -16.0, "PBE0-D3(BJ)": -16.2, "r²SCAN-D4": -18.9, "ωB97M(2)": -17.9, "CCSD(T)": -18.1}, "spread_across_methods_in_powers_of_ten": 3.0, "in_ωB97M-V": {"set_by": "the products' parting", "ΔH_kJ_per_mol": 372, "log10_of_the_prefactor_of_exp(−ΔH/RT)_per_s": 18.0}}, "400 °C": {"log10_of_the_rate_per_s": {"ωB97M-V": -11.0, "PBE0-D3(BJ)": -11.2, "r²SCAN-D4": -13.5, "ωB97M(2)": -12.6, "CCSD(T)": -12.8}, "spread_across_methods_in_powers_of_ten": 2.5, "in_ωB97M-V": {"set_by": "the products' parting", "ΔH_kJ_per_mol": 372, "log10_of_the_prefactor_of_exp(−ΔH/RT)_per_s": 17.9}}}, "species": [{"species": "TiCp(OH)3", "name": "(cyclopentadienyl)trihydroxotitanium", "formula": "C5H8O3Ti", "spin": "singlet", "starts_relaxed": {"by the learned potential": 32, "by DFT, until clearly higher": 3}, "in_PBE0-D3(BJ)": {"bonds_to_the_centre": [{"ligand": "Cp", "count": 1, "binds": "by 5 of its 5 possible donor atoms", "distances_Å": {"Ti–C": [2.378, 2.378, 2.383, 2.384, 2.384]}, "sum_of_those_bonds'_orders": 1.13, "ligand's_intrinsic_charge_e": -0.32}, {"ligand": "OH", "count": 2, "distances_Å": {"Ti–O": 1.812}, "bond_order": 1.0, "relaxed_force_constant_N_per_m": 314, "ligand's_intrinsic_charge_e": -0.38}, {"ligand": "OH", "count": 1, "distances_Å": {"Ti–O": 1.84}, "bond_order": 0.93, "relaxed_force_constant_N_per_m": 315, "ligand's_intrinsic_charge_e": -0.42}], "angles_degrees": {"Cp–Ti–O": [111, 117], "O–Ti–O": [102, 105]}, "centre's_charge_e": {"intrinsic": 1.49, "Bader": 2.21}, "dipole_moment_D": 1.89, "highest_filled_level_eV": -7.24, "orbital_gap_eV": 6.22, "zero_point_energy_kJ_per_mol": 326.1, "entropy_at_298_K_J_per_mol_K": 422, "strongest_harmonic_infrared_bands_[cm⁻¹,km/mol]": [[462, 163], [530, 251], [719, 137], [831, 165], [3966, 266]], "atoms_Å": "Ti 0.000 0.000 0.000; C 0.942 1.931 -1.020; C -0.165 2.363 -0.267; C -1.324 1.794 -0.828; C -0.934 1.019 -1.942; C 0.465 1.103 -2.061; H 1.975 2.164 -0.815; H -0.124 2.952 0.634; H -2.328 1.905 -0.449; H -1.585 0.429 -2.568; H 1.068 0.589 -2.793; O 1.450 -1.048 -0.286; H 2.305 -0.886 -0.677; O 0.124 0.519 1.760; H 0.222 -0.201 2.387; O -1.346 -1.211 -0.039; H -2.268 -1.154 -0.280"}}, {"species": "TiCp(OH)2", "name": "(cyclopentadienyl)dihydroxotitanium", "formula": "C5H7O2Ti", "spin": "doublet", "⟨S²⟩_in_ωB97M-V": 0.752, "starts_relaxed": {"by the learned potential": 32, "by DFT, until clearly higher": 2}, "in_PBE0-D3(BJ)": {"bonds_to_the_centre": [{"ligand": "Cp", "count": 1, "binds": "by 5 of its 5 possible donor atoms", "distances_Å": {"Ti–C": [2.347, 2.35, 2.356, 2.379, 2.381]}, "sum_of_those_bonds'_orders": 1.08, "ligand's_intrinsic_charge_e": -0.43}, {"ligand": "OH", "count": 2, "distances_Å": {"Ti–O": 1.817}, "bond_order": 0.97, "relaxed_force_constant_N_per_m": 321, "ligand's_intrinsic_charge_e": -0.43}], "angles_degrees": {"Cp–Ti–O": [122, 124], "O–Ti–O": [113]}, "centre's_charge_e": {"intrinsic": 1.29, "Bader": 1.85}, "centre's_intrinsic_spin_population": 1.04, "dipole_moment_D": 1.87, "highest_filled_level_eV": -5.39, "orbital_gap_eV": 4.52, "zero_point_energy_kJ_per_mol": 289.7, "entropy_at_298_K_J_per_mol_K": 395, "strongest_harmonic_infrared_bands_[cm⁻¹,km/mol]": [[398, 120], [421, 214], [742, 168], [818, 154], [3985, 268]], "atoms_Å": "Ti 0.000 0.000 0.000; C 0.980 1.945 -0.962; C -0.328 2.286 -0.572; C -1.231 1.502 -1.323; C -0.472 0.688 -2.194; C 0.896 0.950 -1.961; H 1.891 2.346 -0.546; H -0.596 2.993 0.198; H -2.308 1.532 -1.256; H -0.868 -0.037 -2.887; H 1.729 0.481 -2.462; O -0.465 -1.728 -0.316; H -0.762 -2.336 -0.986; O 0.514 0.305 1.720; H 0.811 1.005 2.294"}}, {"species": "OH", "name": "hydroxyl radical", "formula": "HO", "smiles": "[OH]", "spin": "doublet", "⟨S²⟩_in_ωB97M-V": 0.753}], "run_times": ["search over shapes, conformers and spins, with the learned potential OrbMol-v2, 3 runs (2 to 17 atoms): 14 to 107 s each on 4 vCPUs (AMD EPYC, Intel Xeon).", "PBE0-D3(BJ) relaxations and vibrations, in the DFT code, 2 runs (15 to 17 atoms): 277 to 396 s each on 8 vCPUs (AMD EPYC).", "single points in four functionals, with PBE0's charges and bond orders, in the DFT code, 2 runs (15 to 17 atoms): 121 to 204 s each on 8 vCPUs (AMD EPYC).", "PBE0-D3(BJ) relaxations and vibrations, in the DFT code (2 atoms): 5 s on 4 vCPUs (AMD EPYC).", "single points in four functionals, with PBE0's charges and bond orders, in the DFT code (2 atoms): 8 s on 4 vCPUs (AMD EPYC).", "CCSD(T) in a triple-zeta basis, and MP2 in a quadruple-zeta one, in the DFT code (17 atoms): 410 s on 16 vCPUs (AMD EPYC).", "CCSD(T) in a triple-zeta basis, and MP2 in a quadruple-zeta one, in the DFT code, in which at least one calculation stopped for want of memory (15 atoms): 207 s on 16 vCPUs (AMD EPYC).", "CCSD(T) in a triple-zeta basis, and MP2 in a quadruple-zeta one, in the DFT code (15 atoms): 1,014 s on 32 vCPUs (Intel Xeon).", "CCSD(T) in a triple-zeta basis, and MP2 in a quadruple-zeta one, in the DFT code (2 atoms): 3 s on 4 vCPUs (AMD EPYC).", "PBE0-D3(BJ) single points of the two unrelaxed fragments, in the DFT code (15 atoms): 18 s on 4 vCPUs (AMD EPYC)."]}